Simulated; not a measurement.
{"formula": "K3NdSi2O7", "space_group": "P6_3/mcm", "property": "refractive index and optical absorption", "method": {"name": "r²SCAN by independent particles, moved to HSE06's gap, without excitons, local fields, phonons or spin–orbit coupling", "program": "our DFT code", "known_error": "We have no test with 4f electrons held in the core, and in our tests on 54 other crystals with direct gaps over 1.2 eV, it missed the refractive index measured below the gap by 3% on average."}, "notes": ["The 4f electrons of Nd are held in the core, so every transition from or to them is missing, and the real crystal can absorb light below these onsets.", "The remaining notes are on the crystal's structure and ground state.", "Nd is calculated as trivalent, with its 4f electrons held in the core, so their moment and levels are left out. Its PAW file is pslibrary's, regenerated with an added f projector that was set by agreement with VASP.", "The gap in r²SCAN is usually too narrow, but the 4f levels that are left out, above all Pr's and Tb's, can really lie inside a wide gap, and make the real one narrower still."], "caution": "The crystal's structure or ground state is in some doubt; see the notes after the results.", "values": {"refractive_index_at_long_wavelengths": 1.61, "electronic_permittivity": 2.58, "refractive_index_at_589_nm": 1.62, "refractive_index_at_589_nm_by_polarisation": {"across c": 1.62, "along c": 1.63}, "birefringence_at_long_wavelengths": 0.003, "birefringence_at_589_nm": 0.004, "abbe_number": 56, "onset_of_direct_absorption_at_1_per_μm_eV": 6.14, "onset_above_band_gap_eV": 1.02, "onset_of_direct_absorption_at_10_per_μm_eV": 7.24, "direct_absorption_at_589_nm_per_μm": 0, "efficiency_of_an_ideal_solar_cell_0.5_μm_thick_by_direct_absorption_percent": 0.0}, "structure": {"cell": {"a": 10.074, "c": 14.613}, "sites": [["K", "2b", 0, 0, 0], ["K", "4c", "1/3", "2/3", 0.25], ["K", "12k", 0.33, 0, 0.088], ["Nd", "2a", 0, 0, 0.25], ["Nd", "4d", "1/3", "2/3", 0], ["Si", "12k", 0.3398, 0, 0.6438], ["O", "6g", 0.6, 0, 0.25], ["O", "12k", 0.1789, 0, 0.6441], ["O", "24l", 0.1525, 0.4739, 0.5946]], "relaxed_in": "r²SCAN", "starting_structure": "a calculated one from the Materials Project"}, "ground_state": {"method": "r²SCAN", "program": "our DFT code", "energy_above_hull_meV_per_atom": 0, "magnetic_order_without_4f_moments": "none"}, "notes_on_the_results": {"notes": ["Every transition is moved up by 1.02 eV, which makes the least direct gap 5.12 eV, as in HSE06. That is also its band gap.", "The transition across r²SCAN's least direct gap, at Γ, is forbidden or nearly so: its Kane energy 2|p|²/m is under 0.01 eV. The first transition at that point whose mean Kane energy is 1 eV or more lies 1.26 eV higher.", "Direct absorption that is under 1 per μm, but can still matter in a thick piece, begins at the least direct gap of 5.12 eV.", "Some polarisation reaches 1 per μm at 5.89 eV, and at 6.29 eV all of them do, a spread of 0.40 eV. By axis, it is first reached at 6.29 eV across c and 5.89 eV along c.", "Up to 12 eV, the mean ε₂, smoothed by 0.1 eV, has peaks of 2.2 at 8.0 eV and 3.0 at 10.3 eV.", "The onsets share the error of HSE06's gap. In our tests on crystals other than halides to which it gave 4 to 6 eV, HSE06 missed 14 measured band gaps by 0.4 eV on average, nearly always too narrow, and 28 edges of absorption by as much, either way.", "The remaining notes are on the crystal's structure and ground state.", "Learned potentials relaxed some other structures of this formula and put them higher, and DFT didn't calculate them, so one may still be lower."]}, "run_times": {"this_property": ["Our DFT code, HSE06 single point with band energies (78 atoms, 2×2×2 k-mesh, bands at 1 k-point): 13 min on 32 vCPUs (AMD EPYC).", "Our DFT code, r²SCAN single point with independent-particle optics (78 atoms, 18 k-points, 553 bands, k·p interpolation between the k-points): 2.1 min on 16 vCPUs (AMD EPYC).", "Our DFT code, r²SCAN single point with independent-particle optics (78 atoms, 18 k-points, 1 k-point for the optics, 173 empty bands): 48 s on 16 vCPUs (AMD EPYC).", "Together these used 7.9 vCPU-hours."]}}